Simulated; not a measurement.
{"formula": "Cr3CoB3", "space_group": "Cmcm", "property": "plasma frequency and Fermi velocity", "method": {"name": "r²SCAN", "program": "The DFT code and BoltzTraP2 26.3.1", "known_error": "In our tests on 28 metals, its plasma frequencies missed the measured ones by 13% in the median and were mostly too high, most of all in the magnets Fe and FeSn, at 1.7 and 2.6 times the measured."}, "notes": ["BoltzTraP2 interpolated the bands from 303 irreducible k-points. The sums over the Fermi surface are at 300 K, without spin–orbit coupling. The plasma frequency is Drude's, unscreened. All electrons are taken to have one mean free path λ, which isn't calculated. Correlations that make electrons heavier are left out.", "These are the figures of the magnetic order that is given, and can change much with that order.", "The remaining notes are on the crystal's structure and ground state.", "r²SCAN puts the magnetic metals Cr, Fe and Co too low in energy beside many of their compounds, so one that has been made can seem unstable, most of all where that element is among its competing phases.", "r²SCAN can give a metal moments that are too large, or that the real one lacks, and can choose the wrong order."], "structure": {"cell": {"a": 2.973, "b": 7.964, "c": 10.256}, "sites": [["Cr", "4c", 0, 0.0027, 0.25], ["Cr", "8f", 0, 0.2912, 0.1105], ["Co", "4a", 0, 0, 0], ["B", "4c", 0, 0.7144, 0.25], ["B", "8f", 0, 0.4089, 0.6065]], "relaxed_in": "r²SCAN", "starting_structure": "a guess, made by putting other elements into another crystal's structure, and relaxing or resizing it with learned potentials"}, "values": {"plasma_frequency_eV": 1.95, "rms_fermi_velocity_1e5_m_per_s": 1.59, "resistivity_times_mean_free_path_1e-16_ohm_m2": 23.8, "lowest_plasma_frequency_eV": 1.35, "highest_plasma_frequency_eV": 2.55, "resistivity_times_mean_free_path_along_best_axis_1e-16_ohm_m2": 14.9, "resistivity_times_mean_free_path_along_worst_axis_1e-16_ohm_m2": 42.7}, "ground_state": {"method": "r²SCAN", "program": "dft", "energy_above_hull_meV_per_atom": 53, "magnetic_order": "antiferromagnetic"}, "notes_on_the_results": {"notes": ["The plasma frequency is 2.55 eV along a, 1.73 along b and 1.35 along c, with a root mean square of 1.95. On their own k-mesh, these sums have 0.49 states per eV and atom at the Fermi level.", "The resistivity times λ is 14.9 × 10⁻¹⁶ Ω m² along a, 27.9 along b and 42.7 along c, with a harmonic mean of 23.8."]}, "run_times": {"this_property": ["r²SCAN single point with band energies, 3 runs (14 atoms, 864 k-points, spin-polarised): from 41 s (bands at 134 k-points) to 50 s (bands at 320 k-points) on 16 vCPUs (AMD EPYC), summing to 2.4 min.", "BoltzTraP2, band interpolation and Boltzmann transport, 2 runs (14 atoms, 14 bands): 6 s (134 irreducible k-points) and 6 s (303 irreducible k-points) on 4 vCPUs (AMD EPYC).", "Together these used 38 vCPU-minutes."]}}